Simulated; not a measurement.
{"material": "amorphous SiO₂/largely crystalline HfO₂ with an oxide layer of 75% Li and 25% Dy", "family": "dipole layers between amorphous silica and largely crystalline hafnia", "design": {"dopant": "Li", "codopant": "Dy", "share": 25}, "added_cations_1e14_per_cm2": {"Dy": 1.81, "Li": 5.44}, "method": "Learned potentials made this structure. NEP89 quenched the two films, and PET-MAD relaxed them, and then, with every mass set to 25 u, melted the middle of the stack at 5000 K, held it at 3200 K for 4.5 ps, cooled it to 1400 K in 9 ps and then to 100 K, and relaxed it. r²SCAN in our DFT code at 500 eV (PAW, Γ point, dipole correction) then relaxed it for up to 12 steps, towards 0.12 eV/Å. Atoms tagged 0 stayed where the potentials put them, and those tagged 2 moved as one body. The undoped stacks' and crystalline oxides' values were calculated beforehand in our DFT code, with the same PAW files. A threshold shift is the vacuum step of a blank, which is the same stack with a layer of HfO₂, less this stack's. The learned potential is poor for open 4f shells, so it melted Y in place of Dy, and only the DFT relaxation tells the two apart. There Dy is trivalent, with its 4f electrons held in the core, so their levels are left out of the gap.", "check_against_measurements": "This method missed its check: for six elements, differences between mean shifts were 0.32 V off, where 0.25 was allowed and predicting no change gives 0.44. That supports a large change's direction, and not its size. The other quantities are unchecked. Measured with Dy alone, in other stacks: about −0.25 V from a 1 nm cap, of which an unknown share reached the interface (Van Elshocht et al., Journal of Vacuum Science and Technology B 27, 209, 2009). No measured shift was compared for Li.", "limits": "There is no silicon channel, gate metal or fixed charge, and the layer was put at the interface by hand. The potentials have no explicit long-range electrostatics. PET-MAD's energies favour large dipoles more than r²SCAN's do, so it probably exaggerates differences between layers. The slab's free faces can set its gap. The melt's height is fixed by an assumed volume for each oxide, which the added thickness mostly repeats.", "note": "This is one small glass. Its step scatters from glass to glass by 0.6 to 1.2 V, depending on the layer, so only the mean of many is a prediction. A state's shares are as our DFT code divides it among the atoms, and another division would give other shares.", "caution": "Some of these results are doubtful; see the notes after them.", "zero_of_the_shifts": "The blank only adds HfO₂ to HfO₂, which should shift nothing, yet its vacuum step lies 0.26 ± 0.05 V from that of the stack with no layer, for an unknown cause. So the zero of these shifts is unsure by about that much, and those from the blank were mostly more negative than the measured ones.", "threshold_shift_of_all_cells_V": {"mean": -0.707, "standard_error": 0.075, "cells": 128, "mean_from_the_stack_with_no_layer": -0.443}, "r2SCAN": {"vacuum_step_hafnia_less_silica_eV": -0.253, "slab_gap_eV": 3.879, "highest_filled_state_shares": {"Si": 0.03, "O": 0.95, "Hf": 0.01, "Dy": 0.01, "Li": 0.0}, "lowest_empty_state_shares": {"Si": 0.0, "O": 0.45, "Hf": 0.54, "Dy": 0.0, "Li": 0.0}, "threshold_shift_V": -1.83, "largest_force_left_eV_per_angstrom": 0.097, "dopants": {"Dy": {"effective_coordination_number": 5.54, "oxygen_bond_angstrom": 2.244, "share_of_its_oxygens_on_Si": 0.6, "share_of_its_oxygens_on_Hf": 0.5}, "Li": {"effective_coordination_number": 2.76, "oxygen_bond_angstrom": 1.918, "share_of_its_oxygens_on_Si": 0.71, "share_of_its_oxygens_on_Hf": 0.36}}, "Si_O_Si_bridges": 38, "oxygens_on_one_Si": 20, "O_O_bonds": 0}, "structure_from_the_learned_potentials": {"cell_angstrom": [10.5, 10.5, 28.0], "elements": "Si Si Si O O Si O Si O O O O O Si O Si O Si O O O Si O O Si O O O O O Si Si Si O Si Si O Si O O O O Si O Si O O O O O Si Si O O O Si Si O O O Si O O Si O O O O O O O O Hf O O O Hf O O O O O O O O O O O Hf Hf O O O O Hf O Hf Hf Hf Hf Hf O O O O Hf O Hf O Hf Hf O O O O Hf O O Hf O Hf Hf Hf O O Hf Hf O Hf Hf O O O O Hf O O O O O O O O O Dy O Li Li O O Li O Li Li Li O Dy O", "tags": "10000010011110101010001000001111110011000001101000111111111011110110100012221221221222211111122111212121121212221121112221122111221221211122122111111111111111", "positions_angstrom": [[9.177, 2.778, 15.07], [4.351, 6.326, 8.77], [2.448, 8.462, 7.921], [2.838, 4.144, 6.081], [7.627, 9.33, 5.223], [5.653, 1.527, 7.671], [5.321, 0.534, 8.886], [7.677, 0.293, 5.918], [6.146, 0.677, 6.351], [1.372, 10.18, 13.169], [7.17, 8.941, 10.483], [3.762, 6.58, 10.237], [5.106, 7.554, 12.214], [7.079, 5.138, 6.024], [5.763, 1.88, 12.702], [1.261, 4.443, 6.331], [2.182, 3.913, 10.176], [0.442, 7.311, 6.272], [3.949, 9.922, 10.888], [1.574, 8.473, 6.538], [0.241, 3.421, 5.53], [9.214, 2.897, 5.846], [8.316, 7.441, 12.336], [8.537, 1.519, 5.187], [8.112, 7.9, 5.854], [5.745, 7.101, 8.612], [7.882, 7.853, 7.474], [10.353, 6.924, 7.723], [0.236, 7.709, 13.485], [9.978, 3.631, 10.036], [0.212, 7.332, 9.285], [9.164, 2.414, 10.758], [8.266, 7.842, 10.786], [0.601, 5.971, 10.029], [7.291, 6.694, 8.464], [4.309, 4.074, 6.76], [6.255, 7.629, 14.633], [6.134, 7.823, 16.195], [3.362, 9.729, 8.269], [4.557, 2.524, 7.072], [8.149, 4.062, 5.462], [8.451, 0.153, 7.336], [8.473, 1.536, 8.204], [9.726, 8.251, 10.173], [3.855, 0.179, 9.508], [7.405, 5.312, 7.615], [1.471, 8.381, 9.222], [3.285, 7.091, 7.836], [7.002, 2.208, 8.274], [9.685, 7.836, 5.419], [3.738, 6.866, 11.867], [9.146, 7.555, 13.775], [7.991, 6.489, 9.872], [2.302, 8.438, 14.93], [4.992, 2.5, 17.027], [6.152, 3.114, 11.716], [3.182, 2.784, 10.738], [9.07, 1.189, 9.638], [10.1, 1.897, 11.947], [4.376, 4.826, 8.194], [1.592, 8.572, 13.478], [6.024, 6.268, 16.731], [4.776, 3.14, 10.715], [0.793, 4.428, 9.556], [0.984, 4.418, 7.951], [2.962, 1.516, 9.702], [10.236, 9.82, 16.879], [9.368, 2.627, 7.444], [7.615, 2.751, 11.026], [7.318, 6.586, 5.289], [1.026, 5.926, 5.693], [5.529, 4.662, 5.834], [7.725, 8.804, 18.974], [3.901, 6.191, 20.99], [6.388, 0.945, 22.749], [3.901, 9.69, 20.992], [9.63, 2.711, 18.628], [6.43, 6.191, 20.793], [1.183, 6.187, 20.814], [4.941, 4.414, 19.106], [6.387, 4.442, 22.747], [3.588, 0.937, 22.81], [4.89, 1.168, 19.173], [8.828, 7.939, 22.813], [1.142, 4.438, 22.77], [6.388, 7.947, 22.743], [9.157, 2.684, 20.998], [10.405, 3.501, 14.291], [0.939, 9.656, 18.429], [6.436, 5.886, 18.627], [7.131, 0.964, 16.222], [10.309, 4.465, 19.191], [8.74, 6.274, 14.585], [6.43, 9.698, 20.789], [2.44, 6.188, 22.393], [2.082, 3.287, 17.709], [6.565, 1.623, 18.089], [8.64, 10.14, 15.879], [10.275, 0.936, 21.293], [0.861, 1.644, 13.433], [7.681, 9.689, 22.377], [7.447, 8.636, 16.886], [1.184, 9.689, 20.812], [9.526, 1.2, 14.665], [7.847, 0.195, 18.592], [2.439, 2.686, 22.393], [4.958, 4.049, 14.653], [10.272, 4.436, 21.295], [4.854, 8.7, 16.647], [7.68, 6.189, 22.38], [2.439, 9.688, 22.394], [9.157, 9.687, 20.996], [1.408, 7.736, 18.044], [0.27, 5.661, 16.702], [6.432, 2.687, 20.79], [1.146, 3.964, 16.075], [2.365, 5.203, 15.153], [10.429, 0.955, 19.174], [7.68, 2.685, 22.379], [3.588, 7.938, 22.809], [5.019, 4.44, 21.274], [3.798, 2.831, 18.545], [10.382, 6.39, 18.445], [1.185, 2.682, 20.811], [3.903, 2.689, 20.994], [3.427, 9.772, 15.932], [3.245, 4.061, 13.828], [2.476, 7.934, 12.243], [5.018, 7.942, 21.272], [5.02, 0.94, 21.273], [9.808, 2.849, 16.632], [1.144, 7.94, 22.77], [8.826, 4.435, 22.811], [9.751, 8.266, 19.205], [10.273, 7.938, 21.295], [2.132, 2.522, 14.793], [2.474, 0.01, 17.502], [7.712, 3.345, 14.871], [1.144, 0.94, 22.77], [8.83, 0.935, 22.812], [7.728, 3.169, 18.415], [9.158, 6.188, 21.001], [3.587, 4.44, 22.808], [8.295, 6.412, 18.409], [6.751, 5.424, 14.245], [8.649, 9.017, 14.303], [2.146, 9.231, 10.956], [6.513, 8.343, 13.023], [3.316, 5.46, 12.492], [6.357, 4.557, 12.342], [1.708, 6.885, 16.064], [5.944, 7.792, 19.081], [5.375, 8.658, 10.793], [4.338, 0.527, 12.646], [7.255, 9.693, 8.865], [4.277, 0.399, 14.626], [5.757, 2.041, 14.878], [2.647, 2.456, 12.275]]}, "structure_after_r2SCAN": {"cell_angstrom": [10.5, 10.5, 28.0], "elements": "Si Si Si O O Si O Si O O O O O Si O Si O Si O O O Si O O Si O O O O O Si Si Si O Si Si O Si O O O O Si O Si O O O O O Si Si O O O Si Si O O O Si O O Si O O O O O O O O Hf O O O Hf O O O O O O O O O O O Hf Hf O O O O Hf O Hf Hf Hf Hf Hf O O O O Hf O Hf O Hf Hf O O O O Hf O O Hf O Hf Hf Hf O O Hf Hf O Hf Hf O O O O Hf O O O O O O O O O Dy O Li Li O O Li O Li Li Li O Dy O", "tags": "10000010011110101010001000001111110011000001101000111111111011110110100012221221221222211111122111212121121212221121112221122111221221211122122111111111111111", "positions_angstrom": [[9.361, 2.019, 15.358], [4.351, 6.326, 8.77], [2.448, 8.462, 7.921], [2.838, 4.144, 6.081], [7.627, 9.33, 5.223], [5.653, 1.527, 7.671], [5.333, 0.533, 8.895], [7.677, 0.293, 5.918], [6.146, 0.677, 6.351], [1.496, 9.812, 13.183], [7.253, 8.859, 10.553], [3.822, 6.396, 10.281], [5.172, 7.41, 12.262], [7.079, 5.138, 6.024], [5.793, 1.51, 12.817], [1.261, 4.443, 6.331], [2.24, 3.819, 10.185], [0.442, 7.311, 6.272], [4.013, 9.789, 10.88], [1.574, 8.473, 6.538], [0.241, 3.421, 5.53], [9.214, 2.897, 5.846], [8.378, 7.187, 12.326], [8.537, 1.519, 5.187], [8.112, 7.9, 5.854], [5.745, 7.101, 8.612], [7.882, 7.853, 7.474], [10.353, 6.924, 7.723], [0.307, 7.363, 13.418], [10.061, 3.476, 10.121], [0.247, 7.254, 9.295], [9.231, 2.243, 10.836], [8.314, 7.722, 10.825], [0.61, 5.874, 10.026], [7.291, 6.694, 8.464], [4.309, 4.074, 6.76], [6.387, 6.818, 14.838], [6.273, 7.06, 16.404], [3.362, 9.729, 8.269], [4.557, 2.524, 7.072], [8.149, 4.062, 5.462], [8.451, 0.153, 7.336], [8.473, 1.536, 8.204], [9.771, 8.146, 10.216], [3.895, 0.109, 9.534], [7.405, 5.312, 7.615], [1.503, 8.311, 9.241], [3.285, 7.091, 7.836], [7.002, 2.208, 8.274], [9.685, 7.836, 5.419], [3.862, 6.604, 11.93], [9.252, 7.036, 13.724], [8.0, 6.425, 9.854], [2.342, 7.962, 14.969], [5.189, 1.713, 17.246], [6.19, 2.788, 11.888], [3.201, 2.664, 10.799], [9.073, 1.114, 9.62], [10.163, 1.632, 11.991], [4.376, 4.826, 8.194], [1.67, 8.202, 13.508], [6.233, 5.506, 16.961], [4.817, 2.931, 10.876], [0.833, 4.326, 9.573], [0.984, 4.418, 7.951], [2.971, 1.418, 9.752], [10.389, 8.995, 17.07], [9.368, 2.627, 7.444], [7.673, 2.533, 11.17], [7.318, 6.586, 5.289], [1.026, 5.926, 5.693], [5.529, 4.662, 5.834], [7.965, 7.976, 19.178], [4.206, 5.33, 21.213], [6.694, 0.083, 22.972], [4.206, 8.829, 21.214], [9.877, 1.858, 18.862], [6.736, 5.33, 21.015], [1.489, 5.326, 21.036], [5.209, 3.566, 19.33], [6.693, 3.581, 22.969], [3.894, 0.076, 23.033], [5.145, 0.334, 19.379], [9.133, 7.077, 23.035], [1.448, 3.576, 22.992], [6.693, 7.086, 22.965], [9.463, 1.823, 21.22], [10.521, 2.831, 14.545], [1.137, 8.823, 18.577], [6.644, 5.074, 18.85], [7.243, 0.2, 16.372], [10.559, 3.616, 19.405], [8.98, 5.62, 14.351], [6.735, 8.837, 21.011], [2.745, 5.327, 22.616], [2.376, 2.558, 17.848], [6.779, 0.801, 18.267], [8.789, 9.417, 16.092], [10.581, 0.074, 21.515], [0.985, 1.279, 13.443], [7.986, 8.828, 22.6], [7.584, 7.861, 17.088], [1.49, 8.828, 21.034], [9.669, 0.491, 14.838], [8.086, -0.634, 18.726], [2.745, 1.825, 22.615], [5.076, 3.439, 14.913], [10.578, 3.574, 21.518], [4.958, 7.915, 16.782], [7.986, 5.327, 22.602], [2.745, 8.827, 22.616], [9.462, 8.825, 21.218], [1.59, 6.902, 18.17], [0.371, 4.841, 16.885], [6.738, 1.826, 21.012], [1.409, 3.243, 16.237], [2.49, 4.638, 15.322], [10.686, 0.096, 19.39], [7.986, 1.824, 22.601], [3.893, 7.077, 23.032], [5.324, 3.579, 21.496], [4.023, 2.014, 18.78], [10.587, 5.544, 18.648], [1.49, 1.821, 21.033], [4.209, 1.828, 21.216], [3.603, 9.083, 16.045], [3.458, 3.688, 13.926], [2.565, 7.625, 12.262], [5.323, 7.081, 21.494], [5.326, 0.079, 21.495], [10.092, 2.034, 16.866], [1.449, 7.078, 22.992], [9.132, 3.574, 23.033], [9.99, 7.427, 19.414], [10.579, 7.077, 21.518], [2.369, 2.022, 14.791], [2.641, -0.762, 17.64], [7.892, 2.63, 15.224], [1.45, 0.078, 22.992], [9.136, 0.073, 23.034], [7.986, 2.307, 18.616], [9.463, 5.326, 21.223], [3.892, 3.578, 23.03], [8.498, 5.612, 18.618], [7.019, 4.692, 14.609], [8.672, 8.334, 14.52], [2.266, 9.013, 11.044], [6.594, 7.681, 13.284], [3.552, 5.202, 12.649], [6.378, 4.171, 12.648], [1.724, 6.227, 16.202], [6.167, 6.969, 19.317], [5.485, 8.592, 10.936], [4.491, 0.044, 12.742], [7.456, 9.758, 9.035], [4.466, -0.263, 14.764], [5.861, 1.418, 15.071], [2.618, 2.296, 12.299]]}, "notes_on_the_results": {"known_limit": "Where our DFT code holds a lanthanide's 4f shell in the core, it uses pslibrary's PAW files with an added f projector. That projector was set by agreement with VASP, so a repeat in VASP isn't wholly independent. "}, "run_times": ["melt and quench of 2 cells with the learned potential PET-MAD, 64 runs (158 atoms): 2,567 to 4,824 s each on 4 vCPUs (AMD EPYC, Intel Xeon).", "r²SCAN relaxation in our DFT code, 128 runs (158 atoms): 110 to 700 s each on 16 vCPUs (AMD EPYC, Intel Xeon).", "HSE06 single point in our DFT code, 4 runs (158 atoms): 462 to 659 s each on 16 vCPUs (AMD EPYC)."]}